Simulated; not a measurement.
{"title": "Ligand's removal by adsorbed hydrogen, on bare Rh(111): first MeOH dissociates at a bond to H; and in this step the two parts join again and leave", "sort": "ligand's removal by adsorbed hydrogen", "process": "Steps of this sort occur in the reducing step of a metal's deposition. These molecules and this surface are one of many combinations that were calculated for comparison, and need not be a working process.", "equation": "OMe* + H* → MeOH", "notation": "A star marks what is bound to the surface.", "surface": "bare Rh(111), carrying the product of MeOH → OMe* + H*", "molecules": ["MeOH, methanol"], "series": [{"series": "on several surfaces: first MeOH dissociates at a bond to H; and in this step the two parts join again and leave", "what_changes": "the surface", "here": "bare Rh(111)"}, {"series": "on bare Rh(111): first HL dissociates at a bond to H; and in this step the two parts join again and leave", "what_changes": "the ligand L", "here": "OMe"}], "method": {"slab": "The slab was cut from the bulk crystal, with 4 atomic layers. The lowest 2 are held at the bulk's places. The cell has r²SCAN+rVV10's own lattice constants. For this record DFT relaxed all but the 32 held atoms of the slab's 70 (Rh₆₄CH₄O), in a periodic cell of 10.71 by 10.71 Å at 120° (0.99 nm²) that is 22.5 Å high.", "dft": "Plane-wave PAW DFT in our DFT code, with a cutoff of 540 eV (around which the plane waves fade out), a 3×3 mesh of k-points centred on Γ, Gaussian smearing of 0.2 eV and a dipole correction. Each gas is one molecule in a box, at the same cutoff. Structures were converged on r²SCAN+rVV10's own forces, to 0.03 eV/Å unless a doubt says otherwise, by our optimiser, in which a learned potential only chooses the next point. Each energy is then a single point with a search for lower electronic states, magnetic ones included. That search keeps the metal's magnetic order.", "search": "Paths were searched with the potential PET-MAD (PET-MAD-S 1.6, learned from r²SCAN without spin), with D3(BJ) added. From 1 choice of reacting atoms it relaxed 197 poses with the bonds half made, tried to climb from 9 of them to saddles, and drove the bonds from 20 other starts, and found 29 paths, repeats included. A second learned potential made 126 further searches for saddles. The path that is given began as the second potential's proposal. 6 of the lowest paths were then tried in DFT. The record gives one that runs downhill from the gas if there is one, and otherwise the lowest, preferring those without side reactions. Each saddle has a negative curvature in DFT, and was followed down on both sides. A lower path, or another reaction altogether, may exist.", "zero_point_terms": "They are harmonic, from the vibrations of 11 atoms at and around the reacting bonds, with all the others held. Each is for r²SCAN+rVV10's own states, and needn't suit a method whose value is between others."}, "known_errors": ["Too few measurements were found to check this sort of step. Against the barrier to H₂'s desorption from Cu(111), derived from experiments, r²SCAN+rVV10 was 0.10 eV too high (11% of its size). On the same structures the error was 0.01 eV (1%) in rev-vdW-DF2, 0.01 eV (1%) in RPBE.", "In 97 random steps of this kind, searched with one potential, a second search with twice the tries found a path more than 0.1 eV lower, or one with no barrier, in 16, where barriers averaged 0.9 eV. Three slower ones hadn't ended, and neither search can find a mechanism that wasn't among its routes.", "On our structures, mostly of non-metals, VASP's single points repeated 133 of r²SCAN+rVV10's barriers to 0.008 eV on average (1% of their mean size), and 159 reaction energies to 0.012 eV (1%). A finer k-mesh moved such values by under 0.01 eV on average (under 1%), and by 0.17 eV at most.", "Energies are electronic ones, extrapolated to no smearing, with no zero-point, thermal or entropy terms and no spin–orbit coupling. They hold for this slab and coverage, and the slab's size wasn't varied for this case."], "doubts": ["Some of these results are doubtful; see the notes after them."], "reacting_bonds": {"site_and_mechanism": "from neighbouring sites", "bonds_to_form": ["H70–O66"], "bonds_free_to_break_or_stay": ["H70–Rh55", "H70–Rh56", "H70–Rh60", "O66–Rh51", "O66–Rh52", "O66–Rh56"]}, "outcome": "One saddle was found on the path.", "values": [{"quantity": "barrier", "definition": "The energy of the saddle less that of the surface before the step.", "eV": {"r²SCAN+rVV10": 1.09, "rev-vdW-DF2": 0.96, "RPBE": 0.84}, "agreement": "The slab's 2 methods with dispersion span 0.13 eV, or 12% of r²SCAN+rVV10's value.", "zero_point_term_to_add_eV": {"r²SCAN+rVV10": -0.1}}, {"quantity": "reverse barrier", "definition": "The energy of the saddle less that of the path's end.", "eV": {"r²SCAN+rVV10": 0.88, "rev-vdW-DF2": 0.83, "RPBE": 0.96}, "agreement": "The slab's 2 methods with dispersion span 0.05 eV, or 6% of r²SCAN+rVV10's value.", "zero_point_term_to_add_eV": {"r²SCAN+rVV10": -0.24}}, {"quantity": "reaction energy", "definition": "The energy of the products apart less that of the surface before the step. It's negative where the step releases energy. The surface after was relaxed from this path's end, and may not be in its lowest form.", "eV": {"r²SCAN+rVV10": 1.02, "rev-vdW-DF2": 0.78, "RPBE": -0.13}, "zero_point_term_to_add_eV": {"r²SCAN+rVV10": 0.09}}, {"quantity": "reaction energy before anything leaves", "definition": "The energy of the path's end less that of the surface before the step.", "eV": {"r²SCAN+rVV10": 0.21, "rev-vdW-DF2": 0.13, "RPBE": -0.12}, "zero_point_term_to_add_eV": {"r²SCAN+rVV10": 0.14}}, {"quantity": "desorption energy of what leaves", "definition": "The energy of the products apart less that of the path's end. It includes the surface's relaxation afterwards, and no barrier to it was searched for.", "eV": {"r²SCAN+rVV10": 0.81, "rev-vdW-DF2": 0.65, "RPBE": -0.01}, "zero_point_term_to_add_eV": {"r²SCAN+rVV10": -0.05}}], "rate_constants": {"about": "log₁₀ of rates in s⁻¹ over one saddle at one site, by harmonic transition-state theory. Each takes its method's energies, and r²SCAN+rVV10's quantum vibrations of the atoms that the zero-point terms cover, with those under 50 cm⁻¹ raised to that. The spread is that of the methods with dispersion. It isn't the whole error, since tunnelling, other paths, anharmonic motion and the other atoms' entropy are left out. None is given where a barrier is too low for the theory, or from a molecule that the method binds by under 3kT. They haven't been checked against measurements, and aren't rates of growth or etching.", "tables": [{"of": "From the surface before the step over the saddle.", "rates": [{"celsius": 100, "log10_per_second": {"r²SCAN+rVV10": -0.4, "rev-vdW-DF2": 1.4, "RPBE": 2.9}, "spread_in_decades": 1.8}, {"celsius": 200, "log10_per_second": {"r²SCAN+rVV10": 2.5, "rev-vdW-DF2": 3.9, "RPBE": 5.2}, "spread_in_decades": 1.4}, {"celsius": 300, "log10_per_second": {"r²SCAN+rVV10": 4.4, "rev-vdW-DF2": 5.6, "RPBE": 6.6}, "spread_in_decades": 1.2}, {"celsius": 400, "log10_per_second": {"r²SCAN+rVV10": 5.8, "rev-vdW-DF2": 6.8, "RPBE": 7.6}, "spread_in_decades": 1.0}]}, {"of": "Backwards from the path's end over the saddle. The molecule can desorb instead, so this doesn't rank gases by how readily they react.", "rates": [{"celsius": 100, "log10_per_second": {"r²SCAN+rVV10": 3.7, "rev-vdW-DF2": 4.3, "RPBE": null}, "spread_in_decades": 0.6}, {"celsius": 200, "log10_per_second": {"r²SCAN+rVV10": 5.5, "rev-vdW-DF2": 6.0, "RPBE": null}, "spread_in_decades": 0.5}, {"celsius": 300, "log10_per_second": {"r²SCAN+rVV10": 6.7, "rev-vdW-DF2": 7.1, "RPBE": null}, "spread_in_decades": 0.4}, {"celsius": 400, "log10_per_second": {"r²SCAN+rVV10": 7.6, "rev-vdW-DF2": 7.9, "RPBE": null}, "spread_in_decades": 0.3}]}]}, "notes": ["A separate search over sites and conformers found no product of this equation alone that lies more than 0.05 eV below this path's.", "In rev-vdW-DF2 the atoms' moments differ much from r²SCAN+rVV10's in the surface before the step, the saddle, the path's end and the surface after the step.", "In RPBE the atoms' moments differ much from r²SCAN+rVV10's in the surface before the step, the saddle, the path's end and the surface after the step."], "states": {"about": "All of these are r²SCAN+rVV10's, unless a key names another method. An atom's number is its place in the cell, and a bonded neighbour is any atom within about 1.3 times the sum of the covalent radii, which at a saddle can be a mere contact. Energies count from the surface before the step, with any arriving gas far away. An imaginary wavenumber is from DFT's curvature along a direction that the optimiser's model gave, so its size is a lower limit. Stiff vibrations are the harmonic ones above 1300 cm⁻¹, of the atoms around the reacting bonds alone. Atoms' moments are Hirshfeld's. Where a molecule has no bound empty level, its LUMO is a state of its box. A d band's centre is taken from 10 eV below the Fermi level to 5 eV above. The dipole is the whole cell's, and is positive where its positive end is on top.", "in_order": [{"state": "the surface before the step", "is": "a minimum", "energy_eV": 0.0, "lengths_Å": {"H70–O66": 2.85, "H70–Rh55": 1.86, "H70–Rh56": 1.85, "H70–Rh60": 1.81, "O66–Rh51": 2.13, "O66–Rh52": 2.1, "O66–Rh56": 2.14}, "stiff_vibrations_per_cm": [1445, 1469, 1472, 3002, 3089, 3092], "bonded_neighbours_Å": {"Rh51": "O66 2.13, 9 Rh at 2.61 to 2.75", "Rh52": "O66 2.10, 9 Rh at 2.60 to 2.74", "Rh55": "H70 1.86, 9 Rh at 2.63 to 2.76", "Rh56": "H70 1.85, O66 2.14, 9 Rh at 2.64 to 2.76", "Rh60": "H70 1.81, 9 Rh at 2.63 to 2.74", "O66": "C65 1.42, Rh52 2.10, Rh51 2.13, Rh56 2.14", "H70": "Rh60 1.81, Rh56 1.85, Rh55 1.86"}, "bader_charges_e": {"Rh51": 0.13, "Rh52": 0.13, "Rh55": 0.0, "Rh56": 0.18, "Rh60": 0.01, "O66": -1.05, "H70": -0.19}, "moments_muB": {"cell": 1.35, "Rh51": -0.21, "Rh52": -0.2, "Rh55": -0.38, "Rh56": -0.2, "Rh60": -0.36, "O66": 0.0, "H70": 0.0}, "work_function_eV": 4.66, "d_band_centres_from_the_fermi_level_eV": {"Rh51": -2.04, "Rh52": -2.08, "Rh55": -2.01, "Rh56": -2.12, "Rh60": -2.07}, "cell's_moment_by_method_muB": {"r²SCAN+rVV10": 1.4, "rev-vdW-DF2": 0.0, "RPBE": 0.0}, "dipole_e_Å": 0.32}, {"state": "the path's start", "is": "a minimum", "energy_eV": -0.01, "lengths_Å": {"H70–O66": 4.13, "H70–Rh55": 1.83, "H70–Rh56": 3.25, "H70–Rh60": 1.84, "O66–Rh51": 2.13, "O66–Rh52": 2.12, "O66–Rh56": 2.13}, "other_bonds_since_the_reactants": "Rh59–H70 formed"}, {"state": "the saddle", "is": "a saddle", "energy_eV": 1.09, "lengths_Å": {"H70–O66": 1.53, "H70–Rh55": 2.54, "H70–Rh56": 2.12, "H70–Rh60": 1.69, "O66–Rh51": 3.52, "O66–Rh52": 3.67, "O66–Rh56": 2.05}, "angles_deg": {"Rh55–H70–O66": 104, "Rh56–H70–O66": 66, "Rh60–H70–O66": 153, "Rh51–O66–H70": 93, "Rh52–O66–H70": 116, "Rh56–O66–H70": 71}, "imaginary_wavenumber_per_cm": 646, "stiff_vibrations_per_cm": [1415, 1428, 1453, 2719, 2957, 3030], "bonded_neighbours_Å": {"Rh51": "9 Rh at 2.64 to 2.70", "Rh52": "9 Rh at 2.64 to 2.69", "Rh55": "9 Rh at 2.63 to 2.73", "Rh56": "O66 2.05, 9 Rh at 2.68 to 2.73", "Rh60": "H70 1.69, 9 Rh at 2.66 to 2.73", "O66": "C65 1.40, Rh56 2.05", "H70": "Rh60 1.69"}, "bader_charges_e": {"Rh51": -0.03, "Rh52": -0.04, "Rh55": 0.0, "Rh56": 0.23, "Rh60": -0.1, "O66": -0.98, "H70": 0.15}, "moments_muB": {"cell": 0.9, "Rh51": -0.45, "Rh52": -0.43, "Rh55": -0.45, "Rh56": -0.15, "Rh60": -0.23, "O66": 0.01, "H70": 0.0}, "work_function_eV": 5.01, "dipole_e_Å": 0.12}, {"state": "the path's end", "is": "a minimum", "energy_eV": 0.21, "lengths_Å": {"H70–O66": 0.97, "H70–Rh55": 3.11, "H70–Rh56": 2.59, "H70–Rh60": 3.06, "O66–Rh51": 3.49, "O66–Rh52": 3.57, "O66–Rh56": 2.22}, "stiff_vibrations_per_cm": [1338, 1450, 1472, 1478, 2991, 3077, 3114, 3694], "bonded_neighbours_Å": {"Rh51": "9 Rh at 2.65 to 2.69", "Rh52": "9 Rh at 2.64 to 2.69", "Rh55": "9 Rh at 2.65 to 2.70", "Rh56": "O66 2.22, 9 Rh at 2.69 to 2.70", "Rh60": "9 Rh at 2.65 to 2.69", "O66": "H70 0.97, C65 1.44, Rh56 2.22", "H70": "O66 0.97"}, "bader_charges_e": {"Rh51": -0.04, "Rh52": -0.06, "Rh55": -0.08, "Rh56": 0.11, "Rh60": -0.09, "O66": -1.11, "H70": 0.59}, "moments_muB": {"cell": 0.77, "Rh51": -0.44, "Rh52": -0.43, "Rh55": -0.41, "Rh56": -0.21, "Rh60": -0.4, "O66": -0.01, "H70": 0.0}, "work_function_eV": 4.41, "dipole_e_Å": 0.45}, {"state": "the surface after the step", "is": "a minimum", "bonded_neighbours_Å": {"Rh51": "9 Rh at 2.66 to 2.68", "Rh52": "9 Rh at 2.66 to 2.68", "Rh55": "9 Rh at 2.66 to 2.68", "Rh56": "9 Rh at 2.66 to 2.68", "Rh60": "9 Rh at 2.66 to 2.68"}, "bader_charges_e": {"Rh51": -0.05, "Rh52": -0.05, "Rh55": -0.05, "Rh56": -0.05, "Rh60": -0.05}, "moments_muB": {"cell": 0.5, "Rh51": -0.46, "Rh52": -0.46, "Rh55": -0.46, "Rh56": -0.46, "Rh60": -0.46}, "work_function_eV": 5.22, "cell's_moment_by_method_muB": {"r²SCAN+rVV10": 0.5, "rev-vdW-DF2": 0.0, "RPBE": 0.0}, "dipole_e_Å": 0.01}, {"state": "the leaving gas", "is": "a molecule of CH₄O", "lengths_Å": {"H70–O66": 0.96}, "stiff_vibrations_per_cm": [1376, 1474, 1495, 1508, 2990, 3036, 3114, 3831], "bonded_neighbours_Å": {"O66": "H70 0.96, C65 1.42", "H70": "O66 0.96"}, "bader_charges_e": {"O66": -1.11, "H70": 0.56}, "homo_lumo_gap_eV": {"r²SCAN+rVV10": 6.43}}]}, "structures": {"about": "Positions in Å of the reacting groups and the atoms that hold them, with the vacuum along +z. The slab is periodic in its plane, so two bonded atoms may be printed a cell apart. The minima and saddles are r²SCAN+rVV10's.", "the path's start": "Rh51 2.68 1.51 12.53; Rh52 1.31 3.89 12.53; Rh55 5.37 1.52 12.53; Rh56 4.03 3.89 12.52; Rh59 8.06 1.54 12.54; Rh60 6.71 3.90 12.53; C65 2.68 3.12 15.38; O66 2.67 3.10 13.95; H67 2.68 4.16 15.72; H68 1.79 2.60 15.74; H69 3.58 2.61 15.73; H70 6.70 2.32 13.49", "the saddle": "Rh51 2.67 1.53 12.50; Rh52 1.32 3.86 12.49; Rh55 5.36 1.52 12.50; Rh56 4.00 3.88 12.57; Rh59 8.04 1.54 12.50; Rh60 6.70 3.84 12.55; C65 4.34 5.05 15.25; O66 4.33 3.82 14.59; H67 3.35 5.53 15.22; H68 4.65 4.90 16.29; H69 5.06 5.77 14.79; H70 5.66 3.64 13.86", "the path's end": "Rh51 2.67 1.54 12.49; Rh52 1.33 3.87 12.49; Rh55 5.37 1.54 12.49; Rh56 4.02 3.87 12.57; Rh59 8.04 1.55 12.50; Rh60 6.71 3.86 12.49; C65 3.93 4.99 15.55; O66 4.06 3.78 14.78; H67 2.93 5.38 15.33; H68 4.01 4.76 16.61; H69 4.68 5.73 15.25; H70 4.93 3.39 14.94"}, "notes_on_the_results": {"doubts": ["In r²SCAN+rVV10 this slab is slightly lower with weak magnetic moments, which are probably an artefact of the functional."]}, "run_times": ["search for the lowest product with the learned potential PET-MAD and D3(BJ), 2 runs (70 atoms): 103 to 317 s each on 16 vCPUs (AMD EPYC).", "first guesses at the step's saddles with the learned potential PET-MAD and D3(BJ), 2 runs (70 atoms): 311 to 322 s each on 16 vCPUs (AMD EPYC).", "relaxations with a learned potential, and not DFT, 2 runs (64 to 70 atoms): 3 to 37 s each on one shared H100.", "checks of the proposed structures with the learned potential PET-MAD and D3(BJ), 3 runs (70 atoms): 15 to 150 s each on 8 vCPUs (AMD EPYC, Intel Xeon).", "r²SCAN+rVV10 relaxation in our DFT code, with the learned potential PET-MAD choosing the steps, 10 runs (64 to 70 atoms): 115 to 1,607 s each on 16 vCPUs (AMD EPYC, Intel Xeon, Intel Xeon 6975P-C).", "r²SCAN+rVV10 single point in our DFT code, with a search for lower electronic states, 13 runs (64 to 70 atoms): 340 to 1,729 s each on 16 vCPUs (AMD EPYC, Intel Xeon).", "r²SCAN+rVV10 relaxation of a molecule in our DFT code, with the learned potential PET-MAD choosing the steps, 2 runs (6 atoms): 16 to 48 s each on 8 vCPUs (AMD EPYC, Intel Xeon).", "r²SCAN+rVV10 single point of a molecule in our DFT code, with a search for lower electronic states, 2 runs (6 atoms): 18 to 53 s each on 8 vCPUs (AMD EPYC, Intel Xeon).", "search for the step's paths with the learned potential PET-MAD and D3(BJ) (70 atoms): 1,649 s on 16 vCPUs (AMD EPYC).", "searches for saddles and their ends with a learned potential, and not DFT, 3 runs (70 atoms): 2 to 68 s each on one shared H100.", "turning groups about their bonds, with no energies: 2 s on 4 vCPUs (AMD EPYC).", "r²SCAN+rVV10 search for saddles and their ends in our DFT code, with the learned potential PET-MAD choosing the steps (70 atoms): 6,651 s on 16 vCPUs (AMD EPYC).", "rev-vdW-DF2 single point of a molecule in our DFT code, with a search for lower electronic states (6 atoms): 13 s on 8 vCPUs (AMD EPYC).", "RPBE single point of a molecule in our DFT code, with a search for lower electronic states (6 atoms): 7 s on 8 vCPUs (AMD EPYC).", "rev-vdW-DF2 single point in our DFT code, with a search for lower electronic states (70 atoms): 202 s on 16 vCPUs (AMD EPYC).", "RPBE single point in our DFT code, with a search for lower electronic states (70 atoms): 677 s on 16 vCPUs (Intel Xeon).", "rev-vdW-DF2 single points on 3 structures in our DFT code, with a search for lower electronic states (70 atoms): 738 s on 16 vCPUs (AMD EPYC).", "RPBE single points on 3 structures in our DFT code, with a search for lower electronic states (70 atoms): 1,984 s on 16 vCPUs (Intel Xeon).", "r²SCAN+rVV10 force constants by finite differences in our DFT code, 4 runs (64 to 70 atoms): 1,220 to 6,018 s each on 16 vCPUs (AMD EPYC, Intel Xeon, Intel Xeon 6975P-C).", "r²SCAN+rVV10 force constants by finite differences in our DFT code (6 atoms): 66 s on 8 vCPUs (AMD EPYC)."]}